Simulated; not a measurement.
{"formula": "PdPtZn", "space_group": "Cm", "property": "Bader charges", "method": {"name": "r²SCAN, with Bader's analysis of the density", "program": "our DFT code", "known_error": "In our tests on over 100 crystals, our DFT code's and VASP's mean charges of an element differed by 0.01 e in the median, and by about 0.3 e at most, in perchlorates, where our DFT code's match a calculation with all the electrons."}, "notes": ["Sites are numbered by element in the order of the structure's list, and are given only where an element's atoms differ by 0.05 e or more.", "A Bader charge is not an oxidation state: in a salt it's usually smaller, and in an alloy it also counts how the atoms share the space.", "Our own script averages the atoms' charges, and gives any maximum of the density on a bond between two like atoms of a non-metal or metalloid to those atoms.", "Electrons between the atoms, as in an electride, count as an atom's unless the density has a maximum there.", "The values leave out spin–orbit coupling."], "caution": "The crystal's structure or ground state is in some doubt; see the notes after the results.", "values": {"mean_charges_e": {"Pd": -0.17, "Pt": -0.45, "Zn": 0.63}, "charges_of_unlike_sites_e": {"Pd1": -0.25, "Pd2": -0.1, "Pt1": -0.53, "Pt2": -0.38}, "mean_basin_volumes_Å3": {"Pd": 15.4, "Pt": 17.5, "Zn": 10.4}}, "structure": {"cell": {"a": 13.608, "b": 2.831, "c": 4.622, "beta": 103.31}, "sites": [["Pd", "2a", 0, 0, 0], ["Pd", "2a", 0.3216, 0, 0.0356], ["Pt", "2a", 0.1441, 0, 0.5697], ["Pt", "2a", 0.8226, 0, 0.541], ["Zn", "2a", 0.4804, 0, 0.4917], ["Zn", "2a", 0.663, 0, 0.0782]], "relaxed_in": "r²SCAN", "starting_structure": "a calculated one from the Alexandria database"}, "ground_state": {"method": "r²SCAN", "program": "our DFT code", "energy_above_hull_meV_per_atom": 14, "magnetic_order": "none"}, "notes_on_the_results": {"notes": ["The remaining notes are on the crystal's structure and ground state.", "Another structure of this formula, one from OQMD in space group Pm, lies 6 meV per atom below the crystal."]}, "run_times": {"this_property": ["Our DFT code, r²SCAN single point with Bader charges (6 atoms, 972 k-points): 1.7 min on 4 vCPUs (Intel Xeon)."]}}